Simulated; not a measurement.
{"formula": "C3H4KN7O", "space_group": "P2_1", "property": "Pockels effect", "method": {"name": "r²SCAN perturbation theory for χ⁽²⁾, the Raman tensors and the Born charges, and r²SCAN+rVV10 finite displacements for the vibrations at Γ, in a clamped cell at 0 K and at low optical frequency", "program": "The DFT code, with our own scripts for combining those by Veithen, Gonze and Ghosez's formula", "known_error": "The error of these figures isn't known, since our tests against measurement counted no such run."}, "notes": ["The groups that contain hydrogen are held in one orientation here. In a real crystal such groups often turn or are disordered, which can average their share of the effect away.", "The remaining notes are on the crystal's structure and ground state.", "The gap in r²SCAN+rVV10 is typically 20 to 30% too narrow, by our tests."], "values": {"largest_r_pm_per_V": null, "largest_n3r_pm_per_V": null, "largest_n3r_over_the_permittivity_along_the_field_pm_per_V": null}, "structure": {"cell": {"a": 3.61, "b": 12.369, "c": 7.589, "beta": 94.21}, "sites": [["K", "2a", 0.0134, 0, 0.165], ["C", "2a", 0.2068, 0.7942, 0.8429], ["C", "2a", 0.3597, 0.142, 0.8106], ["C", "2a", 0.3934, 0.7506, 0.0027], ["O", "2a", 0.4762, 0.5459, 0.5735], ["N", "2a", 0.038, 0.3092, 0.4167], ["N", "2a", 0.0788, 0.4017, 0.3354], ["N", "2a", 0.0725, 0.895, 0.8292], ["N", "2a", 0.1398, 0.739, 0.6923], ["N", "2a", 0.3669, 0.2399, 0.738], ["N", "2a", 0.4906, 0.6449, 0.024], ["N", "2a", 0.4778, 0.8116, 0.1445], ["H", "2a", 0.2544, 0.2661, 0.6133], ["H", "2a", 0.2491, 0.0714, 0.7418], ["H", "2a", 0.3308, 0.5062, 0.4805], ["H", "2a", 0.3495, 0.6145, 0.5917]], "relaxed_in": "r²SCAN+rVV10", "starting_structure": "a measured one from the Crystallography Open Database"}, "ground_state": {"method": "r²SCAN+rVV10", "program": "dft", "energy_above_hull_meV_per_atom": 187, "magnetic_order": "none"}, "notes_on_the_results": {"notes": ["This run failed a check, so its figures are only in these notes, as calculated, and aren't given as values. The polar vibrations' springs are so weak, above all that of the one at 53 cm⁻¹, that an error of 0.06 eV/Å² in the force constants could change the result by more than a quarter. That vibration's kinetic energy is 50% N, 26% K, 11% O and 11% C.", "The electrons' response keeps r²SCAN's own gap, which is about 4.4 eV on its k-mesh, though a mesh can miss the band edges. The cell is clamped, as above its acoustic resonances, so the part that a piezoelectric strain adds is left out.", "r in pm/V, with its electrons' and its ions' parts in brackets, and x along a, y along b and z normal to both: r₂₂ = +2.07 (+0.46, +1.61), r₆₁ = +1.26 (−0.06, +1.32), r₃₂ = −0.81 (−0.16, −0.64), r₅₂ = −0.65 (+0.03, −0.69), r₄₁ = −0.56 (+0.01, −0.56), r₄₃ = −0.51 (−0.18, −0.33), and the other independent entries are smaller.", "The largest coefficient for any polarisation of the light and direction of the field is 2.09 pm/V, for light polarised at θ = 81° from z and φ = 107° from x, and a field at θ = 82° from z and φ = −65° from x. The clamped permittivity along that field is 4.57.", "Of that coefficient, taken as positive, the electrons give +0.35 pm/V and the ions +1.74. The ions' largest parts come from the vibrations at 92 cm⁻¹ (+0.62 pm/V, with its kinetic energy 61% on N, 19% on C and 16% on K) and 115 cm⁻¹ (+0.58 pm/V, with 68% on N and 24% on K). An assumed error of 0.06 eV/Å² in the force constants could change the largest r by about 0.62 pm/V.", "The electrons' refractive index n at low frequency is 1.447 for light polarised at θ = 68° from z and φ = 180° from x; 1.638 along b; 1.779 at θ = 22° from z and φ = 0° from x (x lies along a, and z is normal to a and b). A field E changes the refractive index n by −n³rE/2.", "The product n³r reaches 9.10 pm/V, for light polarised along b and a field along b. There n is 1.638 and r is 2.07 pm/V, of which the electrons give +0.46 pm/V and the ions +1.61. The ions' largest parts come from the vibrations at 115 cm⁻¹ (+0.87 pm/V, with its kinetic energy 68% on N and 24% on K) and 53 cm⁻¹ (−0.58 pm/V, with 50% on N, 26% on K, 11% on O and 11% on C). An assumed error of 0.06 eV/Å² in the force constants could change the r in the largest n³r by about 0.72 pm/V.", "The ratio of n³r to the clamped permittivity along the field reaches 1.96 pm/V, for about the same light and field as r."]}, "run_times": {"this_property": ["r²SCAN DFPT Raman tensors and χ⁽²⁾ with their ground state (32 atoms, 20 k-points, 36-point k-mesh for the density and further k-points of its own for the field's response): 58 s on 16 vCPUs (AMD EPYC).", "r²SCAN+rVV10 finite-difference Γ-point phonons with their ground state (32 atoms, 30 k-points): 5.0 min on 16 vCPUs (AMD EPYC).", "r²SCAN DFPT permittivity and Born charges with their ground state (32 atoms, 30 k-points, further k-points of its own for the field's response): 17 s on 16 vCPUs (AMD EPYC).", "Together these used 1.7 vCPU-hours."]}}